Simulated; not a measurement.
{"formula": "GaRhF6", "space_group": "R-3", "property": "surface energy and band edges", "of": {"face": "(0 1 -1 2)", "termination": "F, with 2 F at 1.32 Å beneath it as cut"}, "method": {"name": "r²SCAN on a slab, with HSE06 for the band edges that are marked so", "program": "dft", "known_error": "In our tests on ten faces, ionisation energies were on average 0.4 eV off in HSE06 and 0.8 in r²SCAN, and up to 1.1 and 1.7 too low (MgO), and seven faces' affinities 0.3 and 0.4 eV off on average, and up to 0.9 and 1.2; the surface energy is untested."}, "notes": ["The band edges are the crystal's own, and leave out the face's states in the gap.", "The cut isn't flat, but goes round some atoms.", "The cut breaks 7.7 Ga–F (1.89 Å) bonds per nm², for the two new faces together.", "The slab is bare and stoichiometric. A learned potential (PET-OMat) chose its cut and starting positions, from which r²SCAN relaxed it, with its middle held. A reconstruction may have been missed.", "The remaining notes are on the crystal's structure and ground state.", "In our tests on compounds of Rh, Ir, Pd, Pt or Au with oxygen or a halogen, the gap in r²SCAN was typically 30 to 50% narrower than HSE06's, which may itself be too wide."], "values": {"surface_energy_J_per_m2": 0.81, "ionisation_energy_eV": 9.03, "electron_affinity_eV": 6.78, "ionisation_energy_hse06_eV": 10.44, "electron_affinity_hse06_eV": 6.35, "gap_at_face_eV": 1.36, "filled_surface_states_above_valence_top_eV": 0.73, "empty_surface_states_below_conduction_bottom_eV": 0.15, "tensile_surface_stress_averaged_over_directions_N_per_m": 0.6, "outer_atoms_move_out_from_slab_middle_A": {"F": 0.05}}, "structure": {"cell": {"a": 4.899, "c": 13.388}, "sites": [["Ga", "3a", 0, 0, 0], ["Rh", "3b", 0, 0, 0.5], ["F", "18f", 0.009, 0.3591, 0.7478]], "relaxed_in": "r²SCAN", "starting_structure": "a calculated one, made by putting other elements into a structure from the Materials Project or the Crystallography Open Database and relaxing it with the learned potential PET-OMat", "slab": {"atoms": 40, "thickness_A": 17.9, "surface_cell": {"a": 4.9, "b": 5.28, "gamma": 90.0}}}, "ground_state": {"method": "r²SCAN", "program": "dft", "energy_above_hull_meV_per_atom": 25, "magnetic_order": "none"}, "run_times": {"this_property": ["The learned potential PET-OMat, first guess at the structure, which DFT may not use (8 atoms): 10 s on 4 vCPUs (AMD EPYC).", "The learned potential PET-OMat, screening and relaxations of candidate slabs, 3 runs (at most 128 atoms): from 77 s (1 face) to 7.5 min (14 faces) on 16 vCPUs, summing to 10 min.", "r²SCAN relaxation in a fixed cell, 6 runs (cell with vacuum): from 14 s (24 atoms, 16 k-points, 6 steps) to 39 s (80 atoms, 8 k-points, 5 steps) on 16 vCPUs (AMD EPYC), summing to 2.5 min.", "r²SCAN single point, 10 runs: from 11 s (24 atoms, 20 k-points, cell with vacuum) to 1.9 min (40 atoms, 132 k-points, cell with vacuum) on 16 vCPUs (AMD EPYC), summing to 4.9 min.", "r²SCAN single point, 6 runs: from 9 s (8 atoms, 140 k-points) to 20 s (32 atoms, 6 k-points, cell with vacuum) on 4 vCPUs (AMD EPYC), summing to 83 s.", "r²SCAN single point with band energies, 3 runs (cell with vacuum): from 29 s (40 atoms, 20 k-points, bands at 38 k-points) to 62 s (80 atoms, 12 k-points, bands at 29 k-points) on 16 vCPUs (AMD EPYC), summing to 2.1 min.", "r²SCAN single point with band energies, 2 runs (8 atoms, bands at 1 k-point): 5 s (98 k-points) and 6 s (100 k-points) on 4 vCPUs (AMD EPYC).", "HSE06 single point with band energies (8 atoms, 100 k-points, bands at 1 k-point): 9 s on 16 vCPUs (AMD EPYC).", "HSE06 single point, 3 runs (cell with vacuum): from 25 s (24 atoms, 9 k-points) to 84 s (48 atoms, 6 k-points) on 16 vCPUs (AMD EPYC), summing to 2.4 min.", "Together these used 6.1 vCPU-hours.", "These runs were for 4 cuts of its faces together."]}}